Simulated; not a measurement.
{"formula": "MgGa2TeS6", "space_group": "C2/c", "property": "electric field gradients and quadrupole couplings", "method": {"name": "r²SCAN", "program": "dft", "known_error": "In our tests on 74 crystals, 83 quadrupole couplings of various elements lay typically 10% from the measured ones, and within 25% four times in five, though small ones can be far off."}, "notes": ["The gradients are for atoms at rest. Vzz is the tensor's principal value of largest size. A coupling is the size of eQVzz/h, for the isotope's tabulated quadrupole moment Q (Stone, IAEA, INDC(NDS)-0833, 2021). A site's number counts its element's sites in the structure's order.", "Spin–orbit coupling is left out, which can move the gradients at and beside Te. In our tests it moved some heavy elements' by next to nothing, and Bi's in Bi₂Se₃ by over half.", "The remaining notes are on the crystal's structure and ground state.", "The gap in r²SCAN is typically 20 to 30% too narrow, by our tests."], "values": {"sites": {"Mg": {"Vzz_1e21_V_per_m2": -0.8, "asymmetry": 0.25, "isotope": "25Mg", "quadrupole_coupling_size_MHz": 3.83, "highest_NQR_line_MHz": 1.14}, "Ga": {"Vzz_1e21_V_per_m2": 5.63, "asymmetry": 0.32, "Vzz_axis": "at 75° to its shortest bond (to S)", "isotope": "69Ga", "quadrupole_coupling_size_MHz": 23.3, "highest_NQR_line_MHz": 11.8}, "Te": {"Vzz_1e21_V_per_m2": 17.0, "asymmetry": 0.73}, "S1": {"Vzz_1e21_V_per_m2": 16.8, "asymmetry": 0.58, "isotope": "33S", "quadrupole_coupling_size_MHz": 28.2, "highest_NQR_line_MHz": 14.9}, "S2": {"Vzz_1e21_V_per_m2": -11.8, "asymmetry": 0.65, "isotope": "33S", "quadrupole_coupling_size_MHz": 19.8, "highest_NQR_line_MHz": 10.6}, "S3": {"Vzz_1e21_V_per_m2": -14.2, "asymmetry": 0.43, "isotope": "33S", "quadrupole_coupling_size_MHz": 23.7, "highest_NQR_line_MHz": 12.2}}}, "structure": {"cell": {"a": 12.417, "b": 10.744, "c": 6.735, "beta": 104.37}, "sites": [["Mg", "4e", 0, 0.0982, 0.25], ["Ga", "8f", 0.196, 0.4077, 0.2444], ["Te", "4e", 0, 0.7362, 0.25], ["S", "8f", 0.1072, 0.0937, 0.6362], ["S", "8f", 0.1368, 0.2206, 0.1112], ["S", "8f", 0.1366, 0.4304, 0.534]], "relaxed_in": "r²SCAN", "starting_structure": "a calculated one from the Alexandria database"}, "ground_state": {"method": "r²SCAN", "program": "dft", "energy_above_hull_meV_per_atom": 72, "magnetic_order": "none"}, "notes_on_the_results": {"notes": ["By Löwdin's projections, Ga's p orbital along the axis of Vzz holds 0.54 electrons, and the two across it 0.57 each on average. These counts move charge from anions to cations, so they compare only between sites with like neighbours, and to about 0.03 electron. In our tests an imbalance of under 0.2 electron followed the gradient poorly."]}, "run_times": {"this_property": ["r²SCAN single point with electric field gradients (20 atoms, 105 k-points): 11 s on 16 vCPUs (AMD EPYC).", "r²SCAN single point (20 atoms, 105 k-points): 13 s on 16 vCPUs (AMD EPYC).", "Together these used 6.4 vCPU-minutes."]}}